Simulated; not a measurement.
{"formula": "Ag4OF2", "space_group": "C2/m", "property": "magnetic moments under pressure", "method": {"name": "r²SCAN, from cells of slightly less and more volume with the shape and atoms relaxed, at 0 K", "program": "dft", "known_error": "In our tests of r²SCAN on three strongly magnetic metals, the net moment's fall with pressure was within 12% of the measured one in two of them, but three times too small in YFe₂, and in 29 crystals whose d ln m/d ln V was 1 or more, another meta-GGA found no magnetic order in half, and typically differed by a factor of two in the rest."}, "notes": ["The remaining notes are on the crystal's structure and ground state.", "Without a U, r²SCAN can turn an insulating oxide or halide with moments into a metal."], "caution": "The crystal's structure or ground state is in some doubt; see the notes after the results.", "structure": {"cell": {"a": 12.946, "b": 3.073, "c": 5.554, "beta": 115.11}, "sites": [["Ag", "4i", 0.1025, 0, 0.444], ["Ag", "4i", 0.3923, 0, 0.1025], ["O", "2a", 0, 0, 0], ["F", "4i", 0.2525, 0, 0.2594]], "relaxed_in": "r²SCAN", "starting_structure": "a calculated one from the Alexandria database"}, "values": {"log_moment_slope_with_log_volume": -0.47, "hydrostatic_bulk_modulus_GPa": 79.4}, "ground_state": {"method": "r²SCAN", "program": "dft", "energy_above_hull_meV_per_atom": 52, "magnetic_order": "antiferromagnetic"}, "notes_on_the_results": {"notes": ["With 2% less and more volume (steps of 0.02 in ln V), and the shape and atoms relaxed, in the same magnetic order, the pressure changes by +1.68 and −1.49 GPa, which is a bulk modulus of 79.4 GPa. Each 1% of volume changes a by 0.26%, b by 0.61% and c by 0.22%, and the angles too.", "The integral of the spin density's size, which is 0.06 μB per atom, changes by +0.87% when squeezed and by −1.01% when stretched, so d ln m/d ln V is −0.47.", "The remaining notes are on the crystal's structure and ground state.", "DFT often gives a metal weak moments that the real one lacks, so this one's may not be real."]}, "run_times": {"this_property": ["r²SCAN relaxation in a fixed cell, 9 runs (14 atoms, 540 k-points, spin-polarised): from 29 s (2 steps) to 54 s (4 steps) on 16 vCPUs (AMD EPYC), summing to 5.6 min."]}}